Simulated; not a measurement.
{"formula": "Sc4As2TeSe", "space_group": "P2/m", "property": "relaxed structure and formation energy", "method": {"name": "r²SCAN", "program": "dft", "known_error": "On compounds other than oxides and halides in our tests, it missed measured formation enthalpies by 0.06 eV per atom and volumes by 1.6% on average. Its competing phases and elements may have used any of our builds. Put on one zero, their energies agreed within 0.13 meV per atom in nine of ten, but about one magnetic run in fifty ended in another state."}, "notes": ["A learned potential took the relaxation's first steps, and DFT finished it. No distortion of lower symmetry was looked for, except any that an order of spins or orbitals brings, so the crystal may be unstable against one.", "The values with spin–orbit coupling rest on a further run, with no atom moved. All the others leave it out.", "The hull is built from a list of measured and predicted phases of these elements, in the same method. Most of those were relaxed by a learned potential and then loosely by DFT, which in a few left the potential's cell as it was.", "In our tests the cohesive energies of 22 transition metals missed by 0.4 eV per atom on average, and a compound carries its elements' errors in proportion.", "The states at the Fermi level are averaged over about 0.1 eV.", "A label such as Sc1 counts that element's sites, in the structure's order.", "Our list of phases has no other structure of this formula, so none was compared."], "values": {"formation_energy_eV_per_atom": -1.617, "energy_above_hull_meV_per_atom": 40, "cohesive_energy_eV_per_atom": 4.95, "band_gap_eV": 0.0, "states_at_fermi_level_per_eV_per_atom": 0.46, "unenhanced_sommerfeld_coefficient_mJ_per_K2_per_mol_of_atoms": 1.08, "density_g_per_cm3": 5.11, "volume_Å3_per_atom": 21.77, "magnetic_order": "none", "formation_energy_with_spin_orbit_eV_per_atom": -1.615, "band_gap_with_spin_orbit_eV": 0.0, "states_at_fermi_level_with_spin_orbit_per_eV_per_atom": 0.46, "dimensions_of_bonding": 3, "is_polar": false, "nearest_neighbours_Å": {"Sc–As": 2.66, "Sc–Se": 2.86, "Sc–Te": 2.92}, "neighbours": {"Sc1": "3 As (2 at 2.66 and 1 at 2.73 Å), 1 Se at 2.86 Å, 2 Te at 2.93 Å and 3 Sc (1 at 3.60 and 2 at 3.70 Å) [ScAs₃SeTe₂ octahedron, angles 84 to 95°]", "Sc2": "3 As (1 at 2.66 and 2 at 2.73 Å), 2 Se at 2.86 Å, 1 Te at 2.92 Å and 7 Sc at 3.70 to 3.92 Å [ScAs₃Se₂Te octahedron, angles 86 to 93°]", "As1": "6 Sc at 2.73 Å", "As2": "6 Sc at 2.66 Å", "Te": "6 Sc (2 at 2.92 and 4 at 2.93 Å)", "Se": "6 Sc at 2.86 Å"}, "lowest_mixture_of_other_formulas": [{"formula": "Sc2AsSe", "space_group": "P6_3/mmc", "share_of_atoms": 0.5, "formation_energy_eV_per_atom": -1.767, "structure_is_from": "Alexandria"}, {"formula": "Sc2AsTe", "space_group": "P6_3/mmc", "share_of_atoms": 0.5, "formation_energy_eV_per_atom": -1.547, "structure_is_by_analogy": true}], "energy_above_that_mixture_meV_per_atom": 40}, "structure": {"cell": {"a": 6.807, "b": 3.925, "c": 6.899, "beta": 109.13}, "sites": [["Sc", "2m", 0.268, 0, 0.7793], ["Sc", "2n", 0.2502, 0.5, 0.2273], ["As", "1a", 0, 0, 0], ["As", "1e", 0.5, 0.5, 0], ["Te", "1f", 0, 0.5, 0.5], ["Se", "1g", 0.5, 0, 0.5]], "relaxed_in": "r²SCAN", "before_relaxation": {"source": "a calculated one from the Alexandria database", "space_group": "P2/m", "cell": {"a": 6.82, "b": 3.937, "c": 6.917, "beta": 109.23}, "sites": [["Sc", "2m", 0.2678, 0, 0.779], ["Sc", "2n", 0.2508, 0.5, 0.228], ["As", "1a", 0, 0, 0], ["As", "1e", 0.5, 0.5, 0], ["Te", "1f", 0, 0.5, 0.5], ["Se", "1g", 0.5, 0, 0.5]]}}, "notes_on_the_results": {"notes": ["Through its 3 As, 2 Te and 1 Se, Sc1 shares edges with 12 Sc, and corners with 6 Sc (Sc–As/Se/Te–Sc 180°). Through its 3 As, 1 Te and 2 Se, Sc2 shares edges with 12 Sc, and corners with 6 Sc (Sc–As/Se/Te–Sc 180°).", "The formation energy is relative to hcp Sc (ferromagnetic in r²SCAN, unlike the real metal; the moments lower that metal by about 40 meV per Sc atom), black As (not its usual form), trigonal Te and trigonal Se.", "No lower state came from starting with parallel or opposed spins."]}, "run_times": {"relaxation_and_ground_state": ["The learned potential PET-MAD, first guess at the structure, which DFT may not use (8 atoms): 13 s on 4 vCPUs (AMD EPYC).", "r²SCAN single point, 3 runs (8 atoms): from 8 s (200 k-points, light settings) to 13 s (54 k-points, spin-polarised) on 4 vCPUs (AMD EPYC), summing to 31 s.", "r²SCAN single point, 9 runs: from 9 s to 14 s (both of those: 8 atoms, 225 k-points, spin-polarised, light settings) on 16 vCPUs (AMD EPYC), summing to 97 s.", "r²SCAN relaxation (8 atoms, 240 k-points, 4 steps): 10 s on 16 vCPUs (AMD EPYC).", "r²SCAN single point with band energies (8 atoms, 250 k-points, bands at 366 k-points): 13 s on 16 vCPUs (AMD EPYC).", "r²SCAN single point with density of states (8 atoms, 120 k-points, 960-point k-mesh for the density of states): 12 s on 16 vCPUs (AMD EPYC).", "r²SCAN+SOC single point with density of states (8 atoms, 120 k-points, 960-point k-mesh for the density of states): 34 s on 16 vCPUs (AMD EPYC).", "Together these used 47 vCPU-minutes."]}}